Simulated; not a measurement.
{"material": "amorphous SiO₂/largely crystalline HfO₂ with an oxide layer of 75% La and 25% Mg", "family": "dipole layers between amorphous silica and largely crystalline hafnia", "design": {"dopant": "La", "codopant": "Mg", "share": 25}, "added_cations_1e14_per_cm2": {"La": 5.44, "Mg": 1.81}, "method": "Learned potentials made this structure. NEP89 quenched the two films, and PET-MAD relaxed them, and then, with every mass set to 25 u, melted the middle of the stack at 5000 K, held it at 3200 K for 4.5 ps, cooled it to 1400 K in 9 ps and then to 100 K, and relaxed it. r²SCAN at 500 eV (PAW, Γ point, dipole correction) then relaxed it for up to 12 steps, towards 0.12 eV/Å. Atoms tagged 0 stayed where the potentials put them, and those tagged 2 moved as one body. The undoped stacks' and crystalline oxides' values were calculated beforehand in the DFT code, with the same PAW files. A threshold shift is the vacuum step of a blank, which is the same stack with a layer of HfO₂, less this stack's.", "check_against_measurements": "This method missed its check: for six elements, differences between mean shifts were 0.32 V off, where 0.25 was allowed and predicting no change gives 0.44. That supports a large change's direction, and not its size. The other quantities are unchecked.", "limits": "There is no silicon channel, gate metal or fixed charge, and the layer was put at the interface by hand. The potentials have no explicit long-range electrostatics. PET-MAD's energies favour large dipoles more than r²SCAN's do, so it probably exaggerates differences between layers. The slab's free faces can set its gap. The melt's height is fixed by an assumed volume for each oxide, which the added thickness mostly repeats.", "note": "This is one small glass. Its step scatters from glass to glass by 0.6 to 1.2 V, depending on the layer, so only the mean of many is a prediction. A state's shares are as the DFT code divides it among the atoms, and another division would give other shares.", "zero_of_the_shifts": "The blank only adds HfO₂ to HfO₂, which should shift nothing, yet its vacuum step lies 0.26 ± 0.05 V from that of the stack with no layer, for an unknown cause. So the zero of these shifts is unsure by about that much, and those from the blank were mostly more negative than the measured ones.", "threshold_shift_of_all_cells_V": {"mean": -0.544, "standard_error": 0.069, "cells": 126, "mean_from_the_stack_with_no_layer": -0.279}, "r2SCAN": {"vacuum_step_hafnia_less_silica_eV": -0.704, "slab_gap_eV": 3.678, "highest_filled_state_shares": {"Si": 0.0, "O": 0.86, "Hf": 0.01, "La": 0.12, "Mg": 0.0}, "lowest_empty_state_shares": {"Si": 0.0, "O": 0.39, "Hf": 0.61, "La": 0.0, "Mg": 0.0}, "threshold_shift_V": -0.544, "largest_force_left_eV_per_angstrom": 0.117, "dopants": {"La": {"effective_coordination_number": 4.74, "oxygen_bond_angstrom": 2.399, "share_of_its_oxygens_on_Si": 0.26, "share_of_its_oxygens_on_Hf": 0.63}, "Mg": {"effective_coordination_number": 3.63, "oxygen_bond_angstrom": 1.935, "share_of_its_oxygens_on_Si": 0.5, "share_of_its_oxygens_on_Hf": 0.38}}, "Si_O_Si_bridges": 44, "oxygens_on_one_Si": 8, "O_O_bonds": 0}, "structure_from_the_learned_potentials": {"cell_angstrom": [10.5, 10.5, 29.0], "elements": "Si O O O O O O Si O Si O O Si O Si Si O O O O O O O Si O Si Si Si O Si O O Si O Si O O O Si Si O O O O O O Si Si O O O O O O Si Si O O O O O Si Si O O O O Si O Si O Si Hf O O Hf O O Hf Hf Hf O O Hf O O Hf O O O O O O Hf Hf O O Hf O O O O O O O O Hf O O Hf O O Hf Hf O O Hf O O O O O O Hf O Hf O O O Hf O O O Hf Hf Hf Hf O O O O O Hf Hf O La La Mg O O O O O O O La O O La La O Mg La", "tags": "1110101010101110100110010101011000111110100101100001110011010011010000012111122211122211212122121112111211122212212212112221211112122121212122221111111111111111111", "positions_angstrom": [[7.253, 3.986, 11.848], [2.48, 10.424, 11.337], [10.222, 7.887, 16.694], [4.388, 4.452, 6.04], [2.618, 7.705, 11.527], [7.135, 4.186, 5.973], [2.472, 2.66, 11.686], [8.097, 5.47, 6.348], [7.24, 2.364, 12.078], [2.338, 1.19, 5.784], [6.441, 1.281, 9.778], [5.652, 2.505, 7.417], [5.58, 7.3, 9.623], [7.044, 6.591, 9.784], [9.914, 5.282, 12.518], [0.326, 8.301, 8.409], [8.25, 8.419, 11.811], [5.387, 7.601, 8.018], [7.51, 8.94, 6.951], [6.708, 10.41, 12.134], [3.387, 5.459, 12.694], [2.685, 3.723, 7.752], [7.8, 0.941, 7.542], [1.44, 3.734, 10.872], [9.202, 10.196, 5.396], [6.305, 1.248, 11.388], [0.176, 9.542, 5.727], [1.244, 8.5, 16.564], [9.549, 5.746, 5.648], [3.246, 1.342, 11.02], [9.806, 6.373, 11.297], [5.148, 8.707, 5.756], [6.307, 1.23, 8.189], [0.181, 9.492, 7.341], [1.785, 8.948, 10.963], [5.878, 4.557, 12.368], [9.554, 8.19, 9.414], [4.385, 6.389, 10.211], [7.349, 5.176, 9.073], [5.132, 10.328, 6.012], [8.417, 4.64, 12.805], [1.743, 5.409, 5.812], [5.978, 4.854, 8.254], [2.147, 5.132, 10.472], [0.517, 6.892, 7.619], [3.394, 1.643, 9.444], [3.171, 6.169, 11.297], [0.481, 6.482, 6.045], [0.49, 7.967, 5.259], [2.345, 2.781, 5.327], [3.814, 0.568, 5.467], [5.766, 8.563, 10.642], [1.592, 8.745, 9.36], [0.217, 3.999, 11.866], [2.765, 4.144, 6.182], [6.256, 7.944, 6.687], [7.667, 4.144, 10.265], [7.139, 5.727, 18.0], [8.501, 5.274, 7.924], [4.708, 1.516, 11.681], [6.557, 0.323, 5.349], [7.849, 10.387, 6.28], [6.65, 8.796, 12.009], [0.289, 8.861, 11.639], [1.267, 0.123, 5.155], [1.1, 2.829, 9.544], [5.297, 0.058, 7.638], [2.272, 2.344, 8.498], [1.971, 1.234, 7.368], [5.749, 4.013, 6.863], [7.004, 6.656, 6.068], [9.557, 7.939, 11.015], [10.016, 2.17, 23.41], [4.384, 8.976, 18.314], [7.291, 3.978, 20.142], [0.744, 5.554, 19.648], [9.529, 6.073, 18.768], [3.618, 3.919, 23.837], [2.175, 7.418, 22.315], [4.766, 5.668, 23.403], [4.994, 2.422, 15.77], [1.527, 7.439, 20.072], [9.294, 4.152, 16.518], [10.014, 5.67, 23.418], [6.016, 5.668, 21.818], [6.058, 0.417, 23.784], [0.921, 2.198, 19.741], [2.058, 3.939, 20.241], [8.866, 7.421, 23.845], [6.774, 7.449, 20.117], [8.869, 0.426, 23.845], [9.357, 8.88, 19.006], [8.867, 3.918, 23.84], [4.764, 9.165, 23.408], [0.686, 9.278, 19.693], [0.765, 9.163, 21.833], [10.125, 0.729, 19.369], [8.545, 4.193, 18.288], [9.888, 0.646, 13.88], [0.809, 3.921, 23.783], [10.47, 5.93, 13.844], [3.815, 2.406, 14.18], [10.091, 3.681, 19.498], [3.293, 9.166, 22.021], [7.663, 2.217, 18.222], [4.258, 5.899, 18.722], [3.408, 3.963, 18.338], [8.545, 2.171, 22.021], [0.809, 0.42, 23.783], [7.431, 7.42, 22.311], [7.781, 7.721, 15.824], [3.617, 7.418, 23.835], [10.016, 9.169, 23.42], [5.949, 5.574, 19.688], [8.544, 9.172, 22.034], [3.29, 5.668, 22.02], [8.494, 0.279, 18.313], [0.772, 2.169, 21.827], [4.824, 2.174, 17.902], [7.241, 0.364, 20.132], [0.764, 5.673, 21.831], [3.296, 2.167, 22.026], [6.058, 3.925, 23.783], [6.03, 2.186, 19.613], [3.618, 0.416, 23.839], [5.881, 9.284, 19.665], [4.752, 0.53, 19.781], [3.762, 0.435, 16.242], [3.664, 4.056, 16.402], [7.432, 0.421, 22.317], [4.823, 3.783, 19.863], [8.543, 5.671, 22.03], [6.057, 7.414, 23.779], [8.429, 7.519, 17.718], [7.429, 3.921, 22.311], [3.411, 0.412, 18.202], [4.764, 2.168, 23.416], [2.022, 0.334, 20.173], [6.018, 2.174, 21.833], [2.209, 2.14, 18.223], [0.808, 7.42, 23.793], [6.018, 9.164, 21.826], [2.18, 3.918, 22.31], [2.181, 0.417, 22.312], [0.67, 2.842, 15.102], [6.372, 5.944, 14.745], [9.475, 9.112, 14.532], [3.859, 7.222, 17.408], [6.455, 3.716, 15.343], [6.193, 8.183, 13.399], [2.223, 7.263, 16.448], [1.189, 9.427, 15.24], [5.035, 7.199, 15.899], [7.054, 9.245, 17.979], [1.673, 5.06, 18.003], [1.156, 4.954, 15.7], [8.994, 0.212, 16.448], [1.641, 9.489, 17.871], [8.609, 2.214, 15.107], [1.75, 1.132, 14.465], [6.438, 1.019, 15.363], [4.166, 3.696, 12.809], [5.72, 9.355, 15.729]]}, "structure_after_r2SCAN": {"cell_angstrom": [10.5, 10.5, 29.0], "elements": "Si O O O O O O Si O Si O O Si O Si Si O O O O O O O Si O Si Si Si O Si O O Si O Si O O O Si Si O O O O O O Si Si O O O O O O Si Si O O O O O Si Si O O O O Si O Si O Si Hf O O Hf O O Hf Hf Hf O O Hf O O Hf O O O O O O Hf Hf O O Hf O O O O O O O O Hf O O Hf O O Hf Hf O O Hf O O O O O O Hf O Hf O O O Hf O O O Hf Hf Hf Hf O O O O O Hf Hf O La La Mg O O O O O O O La O O La La O Mg La", "tags": "1110101010101110100110010101011000111110100101100001110011010011010000012111122211122211212122121112111211122212212212112221211112122121212122221111111111111111111", "positions_angstrom": [[7.241, 3.967, 11.788], [2.454, 10.405, 11.31], [10.25, 7.902, 16.49], [4.388, 4.452, 6.04], [2.62, 7.695, 11.534], [7.135, 4.186, 5.973], [2.499, 2.642, 11.648], [8.097, 5.47, 6.348], [7.231, 2.354, 12.075], [2.338, 1.19, 5.784], [6.473, 1.295, 9.767], [5.652, 2.505, 7.417], [5.579, 7.287, 9.616], [7.038, 6.567, 9.788], [9.899, 5.285, 12.404], [0.326, 8.301, 8.409], [8.242, 8.313, 11.78], [5.387, 7.601, 8.018], [7.51, 8.94, 6.951], [6.831, 10.378, 12.062], [3.354, 5.458, 12.72], [2.685, 3.723, 7.752], [7.8, 0.941, 7.542], [1.458, 3.717, 10.851], [9.202, 10.196, 5.396], [6.329, 1.214, 11.374], [0.176, 9.542, 5.727], [1.272, 8.49, 16.326], [9.549, 5.746, 5.648], [3.255, 1.307, 10.996], [9.79, 6.31, 11.128], [5.148, 8.707, 5.756], [6.307, 1.23, 8.189], [0.181, 9.492, 7.341], [1.774, 8.918, 10.957], [5.85, 4.557, 12.223], [9.522, 8.226, 9.368], [4.39, 6.396, 10.23], [7.353, 5.162, 9.07], [5.132, 10.328, 6.012], [8.412, 4.635, 12.723], [1.743, 5.409, 5.812], [5.978, 4.854, 8.254], [2.179, 5.112, 10.464], [0.517, 6.892, 7.619], [3.404, 1.64, 9.426], [3.174, 6.161, 11.31], [0.481, 6.482, 6.045], [0.49, 7.967, 5.259], [2.345, 2.781, 5.327], [3.814, 0.568, 5.467], [5.785, 8.595, 10.565], [1.597, 8.711, 9.352], [0.224, 3.985, 11.826], [2.765, 4.144, 6.182], [6.256, 7.944, 6.687], [7.69, 4.09, 10.215], [7.17, 5.708, 17.731], [8.501, 5.274, 7.924], [4.725, 1.374, 11.64], [6.557, 0.323, 5.349], [7.849, 10.387, 6.28], [6.66, 8.771, 11.938], [0.268, 8.799, 11.603], [1.267, 0.123, 5.155], [1.092, 2.819, 9.527], [5.297, 0.058, 7.638], [2.272, 2.344, 8.498], [1.971, 1.234, 7.368], [5.749, 4.013, 6.863], [7.004, 6.656, 6.068], [9.546, 7.891, 10.949], [10.066, 2.162, 23.156], [4.414, 8.965, 18.132], [7.353, 3.978, 19.893], [0.798, 5.545, 19.392], [9.574, 6.062, 18.537], [3.668, 3.91, 23.583], [2.225, 7.409, 22.061], [4.816, 5.659, 23.149], [5.053, 2.336, 15.58], [1.574, 7.431, 19.813], [9.304, 4.174, 16.259], [10.064, 5.661, 23.165], [6.066, 5.66, 21.564], [6.108, 0.409, 23.53], [0.971, 2.191, 19.488], [2.116, 3.928, 19.989], [8.916, 7.412, 23.591], [6.859, 7.439, 19.848], [8.919, 0.418, 23.591], [9.396, 8.88, 18.793], [8.917, 3.91, 23.586], [4.814, 9.156, 23.155], [0.729, 9.272, 19.447], [0.815, 9.154, 21.579], [10.186, 0.717, 19.132], [8.595, 4.188, 18.034], [9.932, 0.658, 13.643], [0.859, 3.912, 23.529], [10.45, 6.024, 13.679], [3.847, 2.314, 14.019], [10.156, 3.668, 19.214], [3.343, 9.158, 21.767], [7.72, 2.214, 17.975], [4.29, 5.887, 18.535], [3.469, 3.949, 18.102], [8.595, 2.162, 21.767], [0.859, 0.411, 23.529], [7.481, 7.411, 22.058], [7.816, 7.715, 15.631], [3.667, 7.409, 23.582], [10.066, 9.16, 23.166], [6.004, 5.564, 19.437], [8.594, 9.163, 21.78], [3.34, 5.66, 21.766], [8.556, 0.287, 18.071], [0.822, 2.16, 21.574], [4.87, 2.139, 17.69], [7.307, 0.363, 19.895], [0.814, 5.664, 21.577], [3.346, 2.158, 21.772], [6.108, 3.916, 23.53], [6.099, 2.176, 19.373], [3.668, 0.407, 23.586], [5.944, 9.281, 19.429], [4.82, 0.524, 19.571], [3.802, 0.396, 16.055], [3.754, 4.05, 16.172], [7.482, 0.412, 22.063], [4.893, 3.766, 19.616], [8.593, 5.662, 21.776], [6.107, 7.406, 23.525], [8.47, 7.514, 17.522], [7.479, 3.912, 22.057], [3.458, 0.4, 18.02], [4.814, 2.159, 23.162], [2.088, 0.323, 19.914], [6.068, 2.166, 21.579], [2.25, 2.131, 17.968], [0.858, 7.412, 23.539], [6.069, 9.155, 21.572], [2.23, 3.909, 22.057], [2.231, 0.408, 22.058], [0.702, 2.898, 14.847], [6.415, 5.908, 14.705], [9.48, 9.125, 14.342], [3.829, 7.225, 17.266], [6.472, 3.645, 15.084], [6.127, 8.163, 13.293], [2.249, 7.253, 16.208], [1.224, 9.388, 14.983], [5.06, 7.165, 15.806], [7.104, 9.27, 17.741], [1.738, 5.059, 17.758], [1.236, 4.986, 15.45], [9.108, 0.236, 16.226], [1.676, 9.478, 17.625], [8.659, 2.233, 14.862], [1.76, 1.13, 14.311], [6.498, 0.957, 15.175], [4.175, 3.724, 12.79], [5.712, 9.314, 15.554]]}, "run_times": ["melt and quench of 2 cells with the learned potential PET-MAD, 64 runs (163 atoms): 2,056 to 5,463 s each on 4 vCPUs (AMD EPYC, Intel Xeon).", "r²SCAN relaxation, 126 runs (163 atoms): 130 to 1,142 s each on 16 vCPUs (AMD EPYC, Intel Xeon).", "HSE06 single point, 4 runs (163 atoms): 418 to 1,018 s each on 16 vCPUs (AMD EPYC, Intel Xeon)."]}